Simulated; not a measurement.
{"formula": "SrSi7N10", "space_group": "Pc", "property": "infrared spectrum", "method": {"name": "r²SCAN, from the harmonic vibrations at Γ and the Born charges", "program": "dft", "known_error": "In our tests of r²SCAN on 200 measured infrared and Raman lines of 41 crystals, half of the frequencies were within 1.6% and nine in ten within 7%, soft ones worst, but no intensity was compared with a measurement."}, "notes": ["By symmetry, the optical modes are 52A′ + 53A″, seen in both Raman and infrared spectra.", "Only a few kinds of bond are examined in naming a mode's motion, so it may also stretch others.", "The lines are at their harmonic, transverse frequencies. Stability away from Γ wasn't calculated. Intensities are areas, averaged over directions and for a mole of the formula as it's written. A relative one has the largest as 100. Brackets give the direction of the field that is absorbed. Only the main shares of the kinetic energy are given.", "The remaining notes are on the crystal's structure and ground state.", "The gap in r²SCAN is typically 20 to 30% too narrow, by our tests."], "caution": "Some of these results are doubtful; see the notes after them.", "structure": {"cell": {"a": 6.835, "b": 6.729, "c": 9.61, "beta": 106.11}, "sites": [["Sr", "2a", 0.005, 0.0507, 0.0054], ["Si", "2a", 0.1015, 0.3761, 0.3556], ["Si", "2a", 0.2852, 0.3654, 0.6721], ["Si", "2a", 0.4121, 0.0258, 0.3372], ["Si", "2a", 0.467, 0.3708, 0.9773], ["Si", "2a", 0.5972, 0.0267, 0.649], ["Si", "2a", 0.6548, 0.3805, 0.2811], ["Si", "2a", 0.8419, 0.395, 0.5913], ["N", "2a", 0.0635, 0.3821, 0.532], ["N", "2a", 0.2037, 0.156, 0.3335], ["N", "2a", 0.2471, 0.416, 0.8405], ["N", "2a", 0.3827, 0.1317, 0.6879], ["N", "2a", 0.4524, 0.4619, 0.1411], ["N", "2a", 0.5043, 0.1175, 0.9931], ["N", "2a", 0.6319, 0.1298, 0.3006], ["N", "2a", 0.6644, 0.4986, 0.4406], ["N", "2a", 0.7952, 0.1659, 0.6437], ["N", "2a", 0.872, 0.422, 0.2263]], "relaxed_in": "r²SCAN", "starting_structure": "a calculated one from the Materials Project"}, "values": {"infrared_active_lines": 105, "strongest_line_cm-1": 941, "its_intensity_km_per_mol": 2272, "total_intensity_km_per_mol": 22240, "highest_polar_longitudinal_frequency_cm-1": 1218, "lines": [{"frequency_cm-1": 42, "symmetry": "A′ (⊥ b)", "relative_intensity": 6, "raman_active": true, "kinetic_energy": "Sr 78%"}, {"frequency_cm-1": 42, "symmetry": "A″ (∥ b)", "relative_intensity": 0, "raman_active": true, "kinetic_energy": "Sr 98%"}, {"frequency_cm-1": 81, "symmetry": "A′ (⊥ b)", "relative_intensity": 4, "raman_active": true, "kinetic_energy": "Sr 80%"}, {"frequency_cm-1": 86, "symmetry": "A″ (∥ b)", "relative_intensity": 0, "raman_active": true, "kinetic_energy": "Sr 95%"}, {"frequency_cm-1": 94, "symmetry": "A′ (⊥ b)", "relative_intensity": 0, "raman_active": true, "kinetic_energy": "Sr 92%"}, {"frequency_cm-1": 102, "symmetry": "A″ (∥ b)", "relative_intensity": 4, "raman_active": true, "kinetic_energy": "Sr 76%"}, {"frequency_cm-1": 174, "symmetry": "A″ (∥ b)", "relative_intensity": 0, "raman_active": true, "kinetic_energy": "N 60%, Si 38%"}, {"frequency_cm-1": 193, "symmetry": "A″ (∥ b)", "relative_intensity": 0, "raman_active": true, "kinetic_energy": "N 53%, Si 45%"}, {"frequency_cm-1": 198, "symmetry": "A′ (⊥ b)", "relative_intensity": 1, "raman_active": true, "kinetic_energy": "N 54%, Si 43%"}, {"frequency_cm-1": 208, "symmetry": "A′ (⊥ b)", "relative_intensity": 0, "raman_active": true, "kinetic_energy": "N 63%, Si 37%"}, {"frequency_cm-1": 212, "symmetry": "A′ (⊥ b)", "relative_intensity": 2, "raman_active": true, "kinetic_energy": "N 64%, Si 34%"}, {"frequency_cm-1": 220, "symmetry": "A′ (⊥ b)", "relative_intensity": 0, "raman_active": true, "kinetic_energy": "N 62%, Si 37%"}, {"frequency_cm-1": 232, "symmetry": "A′ (⊥ b)", "relative_intensity": 2, "raman_active": true, "kinetic_energy": "N 54%, Si 45%"}, {"frequency_cm-1": 236, "symmetry": "A″ (∥ b)", "relative_intensity": 0, "raman_active": true, "kinetic_energy": "N 80%, Si 19%"}, {"frequency_cm-1": 249, "symmetry": "A″ (∥ b)", "relative_intensity": 0, "raman_active": true, "kinetic_energy": "N 60%, Si 39%"}, {"frequency_cm-1": 270, "symmetry": "A′ (⊥ b)", "relative_intensity": 1, "raman_active": true, "kinetic_energy": "N 66%, Si 34%"}, {"frequency_cm-1": 273, "symmetry": "A″ (∥ b)", "relative_intensity": 0, "raman_active": true, "kinetic_energy": "N 59%, Si 40%"}, {"frequency_cm-1": 284, "symmetry": "A″ (∥ b)", "relative_intensity": 0, "raman_active": true, "kinetic_energy": "N 67%, Si 32%"}, {"frequency_cm-1": 290, "symmetry": "A′ (⊥ b)", "relative_intensity": 2, "raman_active": true, "kinetic_energy": "N 56%, Si 43%"}, {"frequency_cm-1": 302, "symmetry": "A″ (∥ b)", "relative_intensity": 0, "raman_active": true, "kinetic_energy": "Si 52%, N 47%"}, {"frequency_cm-1": 310, "symmetry": "A′ (⊥ b)", "relative_intensity": 0, "raman_active": true, "kinetic_energy": "N 68%, Si 32%"}, {"frequency_cm-1": 314, "symmetry": "A″ (∥ b)", "relative_intensity": 1, "raman_active": true, "kinetic_energy": "Si 59%, N 41%"}, {"frequency_cm-1": 327, "symmetry": "A″ (∥ b)", "relative_intensity": 0, "raman_active": true, "kinetic_energy": "N 54%, Si 46%"}, {"frequency_cm-1": 331, "symmetry": "A′ (⊥ b)", "relative_intensity": 0, "raman_active": true, "kinetic_energy": "Si 61%, N 39%"}, {"frequency_cm-1": 341, "symmetry": "A″ (∥ b)", "relative_intensity": 0, "raman_active": true, "kinetic_energy": "N 57%, Si 43%"}, {"frequency_cm-1": 348, "symmetry": "A″ (∥ b)", "relative_intensity": 0, "raman_active": true, "kinetic_energy": "Si 64%, N 36%"}, {"frequency_cm-1": 354, "symmetry": "A″ (∥ b)", "relative_intensity": 1, "raman_active": true, "kinetic_energy": "Si 55%, N 45%"}, {"frequency_cm-1": 356, "symmetry": "A′ (⊥ b)", "relative_intensity": 0, "raman_active": true, "kinetic_energy": "N 58%, Si 42%"}, {"frequency_cm-1": 364, "symmetry": "A′ (⊥ b)", "relative_intensity": 5, "raman_active": true, "kinetic_energy": "N 62%, Si 38%"}, {"frequency_cm-1": 367, "symmetry": "A″ (∥ b)", "relative_intensity": 0, "raman_active": true, "kinetic_energy": "Si 52%, N 48%"}, {"frequency_cm-1": 379, "symmetry": "A′ (⊥ b)", "relative_intensity": 10, "raman_active": true, "kinetic_energy": "Si 50%, N 50%"}, {"frequency_cm-1": 385, "symmetry": "A″ (∥ b)", "relative_intensity": 0, "raman_active": true, "kinetic_energy": "Si 53%, N 47%"}, {"frequency_cm-1": 390, "symmetry": "A″ (∥ b)", "relative_intensity": 3, "raman_active": true, "kinetic_energy": "N 56%, Si 44%"}, {"frequency_cm-1": 391, "symmetry": "A′ (⊥ b)", "relative_intensity": 2, "raman_active": true, "kinetic_energy": "Si 55%, N 45%"}, {"frequency_cm-1": 396, "symmetry": "A′ (⊥ b)", "relative_intensity": 0, "raman_active": true, "kinetic_energy": "N 59%, Si 41%"}, {"frequency_cm-1": 397, "symmetry": "A″ (∥ b)", "relative_intensity": 0, "raman_active": true, "kinetic_energy": "N 64%, Si 36%"}, {"frequency_cm-1": 407, "symmetry": "A′ (⊥ b)", "relative_intensity": 0, "raman_active": true, "kinetic_energy": "Si 65%, N 35%"}, {"frequency_cm-1": 418, "symmetry": "A″ (∥ b)", "relative_intensity": 2, "raman_active": true, "kinetic_energy": "N 64%, Si 36%"}, {"frequency_cm-1": 420, "symmetry": "A″ (∥ b)", "relative_intensity": 0, "raman_active": true, "kinetic_energy": "N 51%, Si 48%"}, {"frequency_cm-1": 423, "symmetry": "A′ (⊥ b)", "relative_intensity": 1, "raman_active": true, "kinetic_energy": "Si 52%, N 48%"}, {"frequency_cm-1": 431, "symmetry": "A″ (∥ b)", "relative_intensity": 0, "raman_active": true, "kinetic_energy": "Si 61%, N 39%"}, {"frequency_cm-1": 435, "symmetry": "A′ (⊥ b)", "relative_intensity": 10, "raman_active": true, "kinetic_energy": "N 68%, Si 32%"}, {"frequency_cm-1": 441, "symmetry": "A′ (⊥ b)", "relative_intensity": 9, "raman_active": true, "kinetic_energy": "N 59%, Si 41%"}, {"frequency_cm-1": 447, "symmetry": "A″ (∥ b)", "relative_intensity": 2, "raman_active": true, "kinetic_energy": "N 62%, Si 38%"}, {"frequency_cm-1": 464, "symmetry": "A″ (∥ b)", "relative_intensity": 3, "raman_active": true, "kinetic_energy": "Si 55%, N 45%"}, {"frequency_cm-1": 469, "symmetry": "A′ (⊥ b)", "relative_intensity": 4, "raman_active": true, "kinetic_energy": "Si 60%, N 40%"}, {"frequency_cm-1": 475, "symmetry": "A′ (⊥ b)", "relative_intensity": 4, "raman_active": true, "kinetic_energy": "N 58%, Si 42%"}, {"frequency_cm-1": 476, "symmetry": "A″ (∥ b)", "relative_intensity": 22, "raman_active": true, "kinetic_energy": "N 53%, Si 47%"}, {"frequency_cm-1": 493, "symmetry": "A′ (⊥ b)", "relative_intensity": 4, "raman_active": true, "kinetic_energy": "N 57%, Si 43%"}, {"frequency_cm-1": 495, "symmetry": "A″ (∥ b)", "relative_intensity": 0, "raman_active": true, "kinetic_energy": "N 57%, Si 43%"}, {"frequency_cm-1": 515, "symmetry": "A′ (⊥ b)", "relative_intensity": 9, "raman_active": true, "kinetic_energy": "N 57%, Si 43%"}, {"frequency_cm-1": 535, "symmetry": "A″ (∥ b)", "relative_intensity": 1, "raman_active": true, "kinetic_energy": "N 69%, Si 31%"}, {"frequency_cm-1": 539, "symmetry": "A′ (⊥ b)", "relative_intensity": 0, "raman_active": true, "kinetic_energy": "Si 62%, N 38%"}, {"frequency_cm-1": 552, "symmetry": "A″ (∥ b)", "relative_intensity": 1, "raman_active": true, "kinetic_energy": "Si 65%, N 35%"}, {"frequency_cm-1": 595, "symmetry": "A′ (⊥ b)", "relative_intensity": 7, "raman_active": true, "kinetic_energy": "Si 69%, N 31%"}, {"frequency_cm-1": 609, "symmetry": "A″ (∥ b)", "relative_intensity": 0, "raman_active": true, "kinetic_energy": "Si 70%, N 30%"}, {"frequency_cm-1": 626, "symmetry": "A′ (⊥ b)", "relative_intensity": 14, "raman_active": true, "kinetic_energy": "Si 56%, N 43%"}, {"frequency_cm-1": 633, "symmetry": "A″ (∥ b)", "relative_intensity": 4, "raman_active": true, "kinetic_energy": "Si 65%, N 35%"}, {"frequency_cm-1": 640, "symmetry": "A′ (⊥ b)", "relative_intensity": 5, "raman_active": true, "kinetic_energy": "Si 67%, N 33%"}, {"frequency_cm-1": 654, "symmetry": "A′ (⊥ b)", "relative_intensity": 0, "raman_active": true, "kinetic_energy": "Si 79%, N 20%"}, {"frequency_cm-1": 659, "symmetry": "A″ (∥ b)", "relative_intensity": 20, "raman_active": true, "kinetic_energy": "Si 62%, N 38%"}, {"frequency_cm-1": 672, "symmetry": "A′ (⊥ b)", "relative_intensity": 2, "raman_active": true, "kinetic_energy": "Si 70%, N 30%"}, {"frequency_cm-1": 683, "symmetry": "A″ (∥ b)", "relative_intensity": 0, "raman_active": true, "kinetic_energy": "Si 89%"}, {"frequency_cm-1": 694, "symmetry": "A′ (⊥ b)", "relative_intensity": 3, "raman_active": true, "kinetic_energy": "Si 82%, N 18%"}, {"frequency_cm-1": 702, "symmetry": "A″ (∥ b)", "relative_intensity": 3, "raman_active": true, "kinetic_energy": "Si 87%"}, {"frequency_cm-1": 721, "symmetry": "A′ (⊥ b)", "relative_intensity": 10, "raman_active": true, "kinetic_energy": "Si 71%, N 29%"}, {"frequency_cm-1": 721, "symmetry": "A″ (∥ b)", "relative_intensity": 4, "raman_active": true, "kinetic_energy": "Si 62%, N 38%"}, {"frequency_cm-1": 733, "symmetry": "A″ (∥ b)", "relative_intensity": 0, "raman_active": true, "kinetic_energy": "N 73%, Si 27%", "motion": "stretches Si–N"}, {"frequency_cm-1": 742, "symmetry": "A′ (⊥ b)", "relative_intensity": 0, "raman_active": true, "kinetic_energy": "N 54%, Si 46%", "motion": "stretches Si–N"}, {"frequency_cm-1": 755, "symmetry": "A′ (⊥ b)", "relative_intensity": 0, "raman_active": true, "kinetic_energy": "Si 76%, N 24%"}, {"frequency_cm-1": 766, "symmetry": "A″ (∥ b)", "relative_intensity": 0, "raman_active": true, "kinetic_energy": "Si 79%, N 20%"}, {"frequency_cm-1": 786, "symmetry": "A′ (⊥ b)", "relative_intensity": 98, "raman_active": true, "kinetic_energy": "N 65%, Si 35%", "motion": "stretches Si–N"}, {"frequency_cm-1": 827, "symmetry": "A″ (∥ b)", "relative_intensity": 3, "raman_active": true, "kinetic_energy": "N 65%, Si 35%", "motion": "stretches Si–N"}, {"frequency_cm-1": 834, "symmetry": "A′ (⊥ b)", "relative_intensity": 81, "raman_active": true, "kinetic_energy": "N 73%, Si 27%", "motion": "stretches Si–N"}, {"frequency_cm-1": 846, "symmetry": "A″ (∥ b)", "relative_intensity": 1, "raman_active": true, "kinetic_energy": "N 82%, Si 18%", "motion": "stretches Si–N"}, {"frequency_cm-1": 852, "symmetry": "A″ (∥ b)", "relative_intensity": 3, "raman_active": true, "kinetic_energy": "N 78%, Si 22%", "motion": "stretches Si–N"}, {"frequency_cm-1": 853, "symmetry": "A′ (⊥ b)", "relative_intensity": 93, "raman_active": true, "kinetic_energy": "N 77%, Si 23%", "motion": "stretches Si–N"}, {"frequency_cm-1": 865, "symmetry": "A′ (⊥ b)", "relative_intensity": 30, "raman_active": true, "kinetic_energy": "N 77%, Si 23%", "motion": "stretches Si–N"}, {"frequency_cm-1": 867, "symmetry": "A″ (∥ b)", "relative_intensity": 24, "raman_active": true, "kinetic_energy": "N 73%, Si 27%", "motion": "stretches Si–N"}, {"frequency_cm-1": 873, "symmetry": "A″ (∥ b)", "relative_intensity": 5, "raman_active": true, "kinetic_energy": "N 77%, Si 23%", "motion": "stretches Si–N"}, {"frequency_cm-1": 874, "symmetry": "A′ (⊥ b)", "relative_intensity": 47, "raman_active": true, "kinetic_energy": "N 81%, Si 19%", "motion": "stretches Si–N"}, {"frequency_cm-1": 892, "symmetry": "A′ (⊥ b)", "relative_intensity": 12, "raman_active": true, "kinetic_energy": "N 79%, Si 21%", "motion": "stretches Si–N"}, {"frequency_cm-1": 904, "symmetry": "A′ (⊥ b)", "relative_intensity": 16, "raman_active": true, "kinetic_energy": "N 83%, Si 17%", "motion": "stretches Si–N"}, {"frequency_cm-1": 907, "symmetry": "A″ (∥ b)", "relative_intensity": 18, "raman_active": true, "kinetic_energy": "N 77%, Si 23%", "motion": "stretches Si–N"}, {"frequency_cm-1": 914, "symmetry": "A′ (⊥ b)", "relative_intensity": 25, "raman_active": true, "kinetic_energy": "N 80%, Si 20%", "motion": "stretches Si–N"}, {"frequency_cm-1": 917, "symmetry": "A″ (∥ b)", "relative_intensity": 14, "raman_active": true, "kinetic_energy": "N 82%, Si 18%", "motion": "stretches Si–N"}, {"frequency_cm-1": 936, "symmetry": "A′ (⊥ b)", "relative_intensity": 19, "raman_active": true, "kinetic_energy": "N 83%, Si 17%", "motion": "stretches Si–N"}, {"frequency_cm-1": 941, "symmetry": "A″ (∥ b)", "relative_intensity": 100, "raman_active": true, "kinetic_energy": "N 82%, Si 18%", "motion": "stretches Si–N"}, {"frequency_cm-1": 952, "symmetry": "A″ (∥ b)", "relative_intensity": 13, "raman_active": true, "kinetic_energy": "N 79%, Si 21%", "motion": "stretches Si–N"}, {"frequency_cm-1": 956, "symmetry": "A′ (⊥ b)", "relative_intensity": 26, "raman_active": true, "kinetic_energy": "N 81%, Si 19%", "motion": "stretches Si–N"}, {"frequency_cm-1": 963, "symmetry": "A′ (⊥ b)", "relative_intensity": 12, "raman_active": true, "kinetic_energy": "N 80%, Si 20%", "motion": "stretches Si–N"}, {"frequency_cm-1": 974, "symmetry": "A″ (∥ b)", "relative_intensity": 7, "raman_active": true, "kinetic_energy": "N 81%, Si 19%", "motion": "stretches Si–N"}, {"frequency_cm-1": 977, "symmetry": "A″ (∥ b)", "relative_intensity": 19, "raman_active": true, "kinetic_energy": "N 85%", "motion": "stretches Si–N"}, {"frequency_cm-1": 982, "symmetry": "A′ (⊥ b)", "relative_intensity": 1, "raman_active": true, "kinetic_energy": "N 82%, Si 18%", "motion": "stretches Si–N"}, {"frequency_cm-1": 1018, "symmetry": "A″ (∥ b)", "relative_intensity": 0, "raman_active": true, "kinetic_energy": "N 77%, Si 23%", "motion": "stretches Si–N"}, {"frequency_cm-1": 1019, "symmetry": "A′ (⊥ b)", "relative_intensity": 6, "raman_active": true, "kinetic_energy": "N 87%", "motion": "stretches Si–N"}, {"frequency_cm-1": 1040, "symmetry": "A″ (∥ b)", "relative_intensity": 0, "raman_active": true, "kinetic_energy": "N 73%, Si 26%", "motion": "stretches Si–N"}, {"frequency_cm-1": 1046, "symmetry": "A′ (⊥ b)", "relative_intensity": 2, "raman_active": true, "kinetic_energy": "N 85%", "motion": "stretches Si–N"}, {"frequency_cm-1": 1075, "symmetry": "A″ (∥ b)", "relative_intensity": 5, "raman_active": true, "kinetic_energy": "N 82%, Si 18%", "motion": "stretches Si–N"}, {"frequency_cm-1": 1099, "symmetry": "A′ (⊥ b)", "relative_intensity": 4, "raman_active": true, "kinetic_energy": "N 86%", "motion": "stretches Si–N"}, {"frequency_cm-1": 1101, "symmetry": "A″ (∥ b)", "relative_intensity": 0, "raman_active": true, "kinetic_energy": "N 87%", "motion": "stretches Si–N"}, {"frequency_cm-1": 1128, "symmetry": "A′ (⊥ b)", "relative_intensity": 46, "raman_active": true, "kinetic_energy": "N 84%, Si 16%", "motion": "stretches Si–N"}, {"frequency_cm-1": 1149, "symmetry": "A″ (∥ b)", "relative_intensity": 41, "raman_active": true, "kinetic_energy": "N 81%, Si 19%", "motion": "stretches Si–N"}, {"frequency_cm-1": 1164, "symmetry": "A″ (∥ b)", "relative_intensity": 7, "raman_active": true, "kinetic_energy": "N 82%, Si 18%", "motion": "stretches Si–N"}, {"frequency_cm-1": 1189, "symmetry": "A′ (⊥ b)", "relative_intensity": 4, "raman_active": true, "kinetic_energy": "N 81%, Si 19%", "motion": "stretches Si–N"}]}, "ground_state": {"method": "r²SCAN", "program": "dft", "energy_above_hull_meV_per_atom": 16, "magnetic_order": "none"}, "notes_on_the_results": {"notes": ["The second strongest line, at 786 cm⁻¹, is 98% as strong as the strongest, so a small error could make them change places.", "The Born charges, as means over directions and each element's atoms, are 2.60 for Sr, 3.23 for Si and −2.52 for N. A line's dipole needn't follow from the mean Born charges, since their principal values run from 2.45 to 3.77 for Si and from −3.79 to −1.56 for N."]}, "run_times": {"this_property": ["r²SCAN DFPT Γ-point phonons, permittivity and Born charges with their ground state (36 atoms, 24 k-points, further k-points of its own for the field's response): 1.7 min on 16 vCPUs (AMD EPYC)."]}}